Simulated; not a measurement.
{"formula": "NaTlCaO3", "space_group": "P2_1/m", "property": "band gap", "method": {"name": "HSE06, without phonons or spin–orbit coupling, but for the values that name the coupling", "program": "dft", "known_error": "In our tests on 150 semiconductors to which it gave 1 to 4 eV, HSE06 missed the measured gap by 0.3 eV on average, and was up to about 1 eV too narrow in ionic ones."}, "notes": ["The change that spin–orbit coupling makes to the gap is from HSE06 made self-consistent with it.", "Coordinates of k are in the reciprocal axes of the conventional cell."], "values": {"band_gap_eV": 2.22, "gap_type": "indirect", "valence_top_at": "zone-boundary point k = (0, 0, 0.5)", "conduction_bottom_at": "Γ", "least_direct_gap_eV": 2.36, "least_direct_gap_at": "Γ", "band_gap_with_spin_orbit_eV": 2.22, "least_direct_gap_with_spin_orbit_eV": 2.36}, "structure": {"cell": {"a": 5.795, "b": 3.421, "c": 8.281, "beta": 90.42}, "sites": [["Na", "2e", 0.2466, 0.25, 0.0029], ["Tl", "2e", 0.5833, 0.25, 0.6807], ["Ca", "2e", 0.9186, 0.25, 0.3256], ["O", "2e", 0.261, 0.25, 0.5024], ["O", "2e", 0.579, 0.25, 0.1826], ["O", "2e", 0.9132, 0.25, 0.8133]], "relaxed_in": "r²SCAN", "starting_structure": "a calculated one from the Alexandria database"}, "ground_state": {"method": "r²SCAN", "program": "dft", "energy_above_hull_meV_per_atom": 25, "band_gap_eV": 1.43, "band_gap_with_spin_orbit_eV": 1.43, "magnetic_order": "none"}, "run_times": {"this_property": ["HSE06 single point with band energies (12 atoms, 96 k-points, bands at 4 k-points): 27 s on 16 vCPUs (Intel Xeon).", "HSE06 single point (12 atoms, 30 k-points): 20 s on 16 vCPUs (Intel Xeon).", "HSE06+SOC single point (12 atoms, 30 k-points): 85 s on 16 vCPUs (Intel Xeon).", "Together these used 35 vCPU-minutes."]}}